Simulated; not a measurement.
{"formula": "SrAgP", "space_group": "P6_3/mmc", "property": "point defect", "of": {"defect": "C on P's site"}, "method": {"name": "HSE06 supercell at one k-point, with the atoms held where r²SCAN left them after a search in PBEsol, and corrected for its size", "program": "VASP 6.6.1, with our DFT code for the band gap and the permittivities, and pydefect 0.10.1 for the correction", "known_error": "Only two deep acceptors' levels were checked, which were 0.06 and 0.13 eV deeper than measured."}, "notes": ["Charges from +1 to −1 were calculated, in a supercell of 48 atoms whose images lie 11.3 Å apart. There, at one mean-value k-point, away from Γ, VASP relaxed eleven defect structures with PBEsol, and then, with r²SCAN, the best at each charge that the defect held. A relaxation stops, often at its first step in the second functional, once it is predicted to gain under 4 meV more in the first or 8 meV in the second, and that gain is counted. One that runs out of steps may have up to 50 meV left. The size correction (after Kumagai and Oba) uses a static permittivity of 20 to 24 by axis.", "Only the nearest neighbours are listed, so longer bonds may be left out.", "A shallow level's depth isn't the hybrid's own, since the model takes its mass and permittivity from the study in r²SCAN."], "structure": {"cell": {"a": 4.407, "c": 8.321}, "sites": [["Sr", "2a", 0, 0, 0], ["Ag", "2c", "1/3", "2/3", 0.25], ["P", "2d", "1/3", "2/3", 0.75]], "relaxed_in": "r²SCAN", "starting_structure": "a measured one from the Crystallography Open Database"}, "values": {"host_band_gap_eV": 0.89, "stable_charges": [0, -1], "transition_levels": [{"charges": "0/-1", "above_valence_band_eV": 0.0, "below_conduction_band_eV": 0.89, "kind": "shallow acceptor"}]}, "ground_state": {"method": "r²SCAN", "program": "our DFT code", "energy_above_hull_meV_per_atom": 0, "magnetic_order": "none"}, "notes_on_the_results": {"notes": ["VASP then ran HSE06 on two of the defect's structures and on the perfect cell, with the atoms held. Those are the states that were stable in r²SCAN or might become so, and the hybrid hasn't tested any other charge. The valence-band top is the perfect cell's highest level, moved by r²SCAN's step from its k-point to the true top, and the gap of 0.9 eV is HSE06's by our DFT code.", "As the Fermi level rises through the gap, the defect's charge goes from 0 to −1. (0/−1) is shallow: no deeper state of its hole was found, and a hydrogen-like model with a calculated band mass of 0.2 free-electron masses binds it by under 0.01 eV. No positive state was found to be stable in the gap.", "Counting from the valence-band top, the study from r²SCAN's energies, in the same gap, has (0/−1) shallow, under 0.01 eV from the valence-band top by a hydrogen-like model.", "At a charge of −1, it has 3 Ag at 2.27 Å and 3 Sr at 2.97 Å, where P had 3 Ag at 2.54 Å and 6 Sr at 3.29 Å (of which 3 Sr are now 3.52 to 3.55 Å away), and lies 0.4 Å off the site.", "The remaining notes are on the crystal's structure and ground state.", "At its size, the gap in r²SCAN is typically 20 to 40% too narrow, by our tests, and can be under half the real one."]}, "run_times": {"this_property": ["Our DFT code, r²SCAN single point (6 atoms, 75 k-points): 5 s on 4 vCPUs (AMD EPYC).", "Our DFT code, HSE06 single point with band energies (6 atoms, 144 k-points, bands at 1 k-point): 20 s on 16 vCPUs (AMD EPYC).", "Our DFT code, r²SCAN single point with band energies (6 atoms, 196 k-points, bands at 4 k-points): 8 s on 4 vCPUs (AMD EPYC).", "Our DFT code, r²SCAN DFPT Γ-point phonons, permittivity and Born charges with their ground state (6 atoms, 405 k-points, further k-points of its own for the field's response): 49 s on 16 vCPUs (AMD EPYC).", "pydefect, finite-size charge corrections, 10 runs: 2 s each on 4 vCPUs (AMD EPYC), summing to 20 s.", "Its runs, timed or not, include those on the perfect crystal, and the semilocal search for the defect's structures."]}}